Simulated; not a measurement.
{"material": "amorphous Si₇₈C₂₂ at 2.515 g/cm³", "family": "covalent amorphous films", "design": {"base": "Si", "second": "C", "second_percent": 22, "third": null, "third_percent": 0, "fourth": null, "fourth_percent": 0, "packing": 104}, "nominal_atomic_percent": {"C": 22.0, "Si": 78.0}, "method": "Learned potentials (NEPs) cooled 6 melts of about 100 atoms (starting temperature 3000 to 3300 K) at 6.6 to 29 K/ps, at the design's density. Of several coolings of each, the amorphous one of lowest energy was annealed by the learned potential PET-MAD. The amorphous ones were 5 from the NEP fitted to PBEsol. r²SCAN+rVV10 then relaxed each glass's atoms at 0 K. Springs hindered gas molecules from forming while it was hot, and where there is Si they also hinder any O from bonding to C or H. The density is an input. So fast a quench leaves far more dangling bonds than a real film has, and the composition may really crystallise or unmix. VASP then calculated the cells in r²SCAN+rVV10 at one k-point, without spin. A cell counts as relaxed if no force is over 0.15 eV/Å. A learned potential proposes how the ions follow a strain or a field, and directions in which it slides are pinned. That can leave one cell's modulus a fifth too high. The moduli are Voigt's averages, an upper bound. Neighbours are counted within 0.4 Å of the sum of their covalent radii but not across four-membered rings, and their means are over the atoms other than hydrogen. The mean bond length averages each kind of bond's median, and leaves out bonds to hydrogen. The formation energy is from the elements' crystals and molecules, whose runs had their own cutoff and k-meshes, with no correction. The electrons' responses are plain r²SCAN's. VASP's spectrum, of independent electrons on a 2×2×2 mesh, serves only to test each cell's gap and ε∞. No index is given.", "check_against_measurements": {"summary": "Against measurements on deposited films, at their measured densities, this method's mean error, and its root-mean-square error in a change, were: Young's modulus 15% high and 31% (9 cases, and 4 with no value); index 31% high and 76% (10 cases, and 7 with no value); dielectric constant κ 4% low and 23% (13 cases, and 1 with no value). Over amorphous materials of all sorts, they were 1% high and 2% for 50 bond lengths, and 1% high and 13% for 53 coordination numbers. The index did no better than predicting no change. No formation energy or thermal conductivity was compared.", "properties": {"Young's modulus": {"bar": "missed, with an error in a change of 31%, against a bar of 22% and 143% for predicting no change", "least_change_taken_as_resolved": "37%"}, "dielectric constant κ": {"bar": "missed, with an error in a change of 23%, against a bar of 15% and 40% for predicting no change", "least_change_taken_as_resolved": "27%"}, "mean bond length": {"bar": "missed, with an error in a change of 2.7% among films, against a bar of 2% and 22% for predicting no change", "least_change_taken_as_resolved": "4%"}, "mean coordination number": {"bar": "missed, with an error in a change of 13% (15% among films), against a bar of 10% and 69% for predicting no change", "least_change_taken_as_resolved": "17%"}}, "failed": {"refractive index": "an error in a change of 76%, against a bar of 3.5% and 18% for predicting no change"}}, "caution": "Some of these results are doubtful; see the notes after them.", "density_g_per_cm3": {"mean": 2.515, "standard_error": 0.0, "cells": 5}, "youngs_modulus_gpa": {"mean": 152.127, "standard_error": 0.71, "cells": 5}, "mean_coordination": {"mean": 3.948, "standard_error": 0.01, "cells": 5}, "mean_bond_length_angstrom": {"mean": 2.171, "standard_error": 0.005, "cells": 5}, "formation_energy_ev_per_atom": {"mean": 0.235, "standard_error": 0.008, "cells": 5}, "pressure_gpa": {"mean": -2.75, "standard_error": 0.369, "cells": 5}, "reuss_lower_bound_on_youngs_modulus_gpa": 148.264, "neighbours": null, "notes_on_the_results": {"why_null": "Values of neighbours that aren't known to be sound are left out.", "remarks": ["1 of the 6 melts ended with crystallites or stacked layers, and is left out.", "Cell 2 gave no response to a field. Its gap in r²SCAN is under 0.25 eV on the spectrum's mesh. Defect levels often inflate such a cell's ε∞, so it has no ε∞ or κ.", "Cell 3 gave no response to a field. Its gap in r²SCAN is under 0.25 eV on the spectrum's mesh. Defect levels often inflate such a cell's ε∞, so it has no ε∞ or κ.", "Cell 4 gave no response to a field. Its gap in r²SCAN is under 0.25 eV on the spectrum's mesh. Defect levels often inflate such a cell's ε∞, so it has no ε∞ or κ.", "HSE06's highest filled and lowest empty levels at Γ, which may be a defect's, lie 0.62, 0.45, 0.62 eV apart in the cells. It puts the six levels on each side of the gap 0.36 eV further apart, on average, than r²SCAN does."]}, "run_times": ["melt and quenches on learned NEPs in LAMMPS, and an anneal on PET-MAD-S 1.6, 6 runs (100 atoms): 2,219 to 3,463 s each on 4 vCPUs (AMD EPYC, Intel Xeon).", "r²SCAN+rVV10 relaxation in VASP, 6 runs (100 atoms): 310 to 1,520 s each on 16 vCPUs (AMD EPYC, Intel Xeon).", "r²SCAN+rVV10 elastic constants in VASP, 6 runs (100 atoms): 577 to 950 s each on 16 vCPUs (AMD EPYC, Intel Xeon).", "HSE06 levels in VASP, 4 runs (100 atoms): 81 to 150 s each on 16 vCPUs (AMD EPYC, Intel Xeon).", "r²SCAN optical spectrum in VASP, 4 runs (100 atoms): 254 to 806 s each on 16 vCPUs (AMD EPYC)."]}